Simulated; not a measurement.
{"material": "amorphous Zr₆₂Ni₃₈", "nominal_atomic_percent": {"Ni": 38.0, "Zr": 62.0}, "how_its_cells_were_made": "The learned potential PET-MAD-S 1.6 cooled 6 melts of about 100 atoms (starting temperature 1900 to 2300 K) at 15 to 18 K/ps, with its pressure corrected to DFT's, to 45% of their starting temperature, and then to 300 K in a few ps. VASP, in r²SCAN at one k-point, without spin, then relaxed each glass's atoms and volume at 0 K. So fast a quench leaves more disorder than a real glass has, and the composition may really crystallise or unmix.", "cell": "Number 6 of 6. One cell's values scatter about the glass's.", "atoms_in_the_cell": {"Ni": 38, "Zr": 62}, "structure": {"method": "A learned potential's quench, relaxed in r²SCAN by VASP.", "cubic_cell_side_angstrom": 12.208, "positions_angstrom": {"Ni": [[10.14, 2.05, 6.31], [2.06, 1.59, 5.65], [7.74, 6.01, 3.35], [7.5, 9.55, 6.85], [3.82, 1.74, 11.08], [7.07, 11.99, 5.6], [5.38, 9.48, 10.32], [5.76, 7.59, 3.95], [5.32, 2.74, 4.04], [0.47, 4.27, 11.7], [5.59, 9.63, 2.09], [3.51, 1.37, 2.85], [0.33, 4.23, 2.15], [9.76, 11.51, 11.71], [9.56, 5.91, 7.48], [0.86, 1.8, 8.05], [1.9, 7.74, 5.79], [12.03, 3.25, 9.55], [11.37, 1.7, 2.26], [11.39, 8.28, 9.82], [6.65, 0.69, 8.14], [3.53, 6.21, 3.36], [4.07, 3.22, 6.32], [1.41, 11.46, 8.28], [9.57, 10.59, 1.76], [7.85, 11.25, 3.23], [2.11, 6.35, 7.93], [7.17, 5.28, 9.82], [10.22, 4.68, 11.12], [3.02, 5.59, 5.68], [2.01, 10.15, 1.62], [11.24, 3.9, 7.24], [1.86, 7.67, 1.43], [3.93, 11.14, 3.21], [7.15, 5.03, 7.36], [10.78, 1.41, 8.64], [6.26, 1.32, 0.09], [3.93, 8.11, 8.92]], "Zr": [[7.81, 3.38, 11.78], [5.89, 2.83, 9.53], [3.42, 1.21, 8.08], [7.11, 10.82, 0.32], [6.68, 2.63, 6.47], [11.76, 6.43, 0.46], [12.0, 5.73, 9.31], [3.46, 11.99, 0.69], [1.45, 2.25, 1.16], [9.23, 9.91, 4.85], [11.84, 9.11, 2.25], [4.5, 0.64, 5.26], [12.09, 0.14, 6.41], [10.26, 6.76, 3.51], [10.89, 2.22, 11.53], [10.06, 3.9, 2.01], [5.08, 5.34, 11.23], [5.46, 12.09, 10.34], [9.16, 6.77, 9.81], [5.54, 6.36, 1.77], [5.86, 9.97, 4.69], [8.63, 1.58, 4.36], [0.78, 9.25, 11.62], [8.1, 10.12, 9.55], [9.1, 4.42, 5.39], [5.29, 10.72, 7.68], [2.44, 6.92, 10.55], [2.74, 10.66, 6.1], [6.88, 7.94, 11.55], [5.59, 5.19, 4.99], [11.94, 2.89, 4.54], [0.07, 9.38, 5.2], [1.38, 0.94, 10.48], [4.01, 8.78, 0.38], [8.94, 12.12, 7.23], [4.56, 2.99, 1.07], [8.9, 1.0, 1.34], [1.54, 12.05, 3.58], [11.17, 11.25, 9.54], [2.98, 10.39, 9.96], [10.8, 11.91, 3.64], [7.19, 3.66, 2.64], [9.14, 3.51, 8.74], [4.49, 5.2, 8.08], [7.86, 7.25, 5.7], [4.32, 7.83, 6.41], [12.05, 11.82, 0.72], [2.85, 3.57, 3.95], [2.52, 5.29, 0.98], [0.96, 6.21, 3.63], [8.42, 0.81, 10.21], [11.74, 6.39, 6.3], [6.01, 0.52, 2.58], [9.89, 8.97, 11.96], [2.55, 3.81, 10.21], [10.12, 8.8, 7.59], [1.15, 8.75, 8.13], [3.08, 8.74, 3.57], [7.93, 8.55, 2.44], [1.6, 3.95, 7.02], [6.49, 7.65, 8.53], [8.65, 6.1, 0.64]]}}, "density": {"method": "The volume that VASP's r²SCAN gave after the learned potential's quench.", "known_error": "Against 31 measured amorphous metals it was 3% high on average, and its root-mean-square error in a change was 9%.", "g_per_cm3": 7.2}, "resistivity": {"method": "Calculated by the Kubo–Greenwood formula, in r²SCAN without spin, by our plane-wave PAW DFT code, at 500 eV on a shifted 3×3×3 mesh. The formula's delta function is broadened to a half-width of 0.1 eV at 1/e of its height. The conductivity is averaged over the axes. The structure is VASP's relaxed one, with no thermal motion, so the temperature enters only by the Fermi function. Spin–orbit coupling, localisation beyond the cell, and a real sample's impurities, voids and surfaces are left out.", "known_error": "It narrowly missed our bar on 93 measured amorphous metals with under 40% of Mn, Fe and Co. It was about 10% low on average, and the root-mean-square error of the logarithm was 26% (32% among films), against 53% for one constant. By a split made afterwards, the 71 that are based on transition metals give 21% against 28%, with 83% of clearly different pairs in the right order, where our bar is 85%. All ten that measure over 300 µΩ cm came out at 0.4 to 0.7 of that. Only one of the 93 held nitrogen, and none was a boride or phosphide of an early transition metal.", "at_300_k_microohm_cm": 162.0, "at_other_broadenings_microohm_cm": {"0.05 eV": 162.0, "0.2 eV": 162.0, "0.4 eV": 157.0}, "notes_on_the_results": {"cautions": ["Among the checked alloys that were calculated at 100 to 200 µΩ cm, one constant did as well as this method (22%), so a small difference from another such alloy may not be real."]}}, "density_of_states": {"method": "Our sums over the same levels, in r²SCAN without spin, by our plane-wave PAW DFT code, each broadened by exp(−x²/s²) with s = 0.15 eV, and counting both spins.", "known_error": "It wasn't checked against measurements. A measured Sommerfeld coefficient is larger than the bare one, by the electrons' coupling to vibrations and spins.", "at_the_fermi_level_per_ev_and_atom": 0.93}, "run_times": ["r²SCAN ground state and Kubo–Greenwood sums in our DFT code (100 atoms): 385 s on 16 vCPUs (AMD EPYC)."]}